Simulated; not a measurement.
{"formula": "BaPdCu2Ga4", "space_group": "R-3m", "property": "plasma frequency and Fermi velocity", "method": {"name": "r²SCAN", "program": "The DFT code and BoltzTraP2 26.3.1", "known_error": "In our tests on 28 metals, its plasma frequencies missed the measured ones by 13% in the median and were mostly too high, most of all in the magnets Fe and FeSn, at 1.7 and 2.6 times the measured."}, "notes": ["BoltzTraP2 interpolated the bands from 438 irreducible k-points. The sums over the Fermi surface are at 300 K, without spin–orbit coupling. The plasma frequency is Drude's, unscreened. All electrons are taken to have one mean free path λ, which isn't calculated. Correlations that make electrons heavier are left out."], "structure": {"cell": {"a": 4.202, "c": 29.739}, "sites": [["Ba", "3a", 0, 0, 0], ["Pd", "3b", 0, 0, 0.5], ["Cu", "6c", 0, 0, 0.2244], ["Ga", "6c", 0, 0, 0.1296], ["Ga", "6c", 0, 0, 0.4113]], "relaxed_in": "r²SCAN", "starting_structure": "a calculated one from the Alexandria database"}, "values": {"plasma_frequency_eV": 5.07, "rms_fermi_velocity_1e5_m_per_s": 7.21, "resistivity_times_mean_free_path_1e-16_ohm_m2": 14.7, "lowest_plasma_frequency_eV": 2.14, "highest_plasma_frequency_eV": 6.02, "resistivity_times_mean_free_path_along_best_axis_1e-16_ohm_m2": 10.7, "resistivity_times_mean_free_path_along_worst_axis_1e-16_ohm_m2": 56.4}, "ground_state": {"method": "r²SCAN", "program": "dft", "energy_above_hull_meV_per_atom": 95, "magnetic_order": "none"}, "notes_on_the_results": {"notes": ["The plasma frequency is 6.02 eV in the ab plane and 2.14 along c, with a root mean square of 5.07. On their own k-mesh, these sums have 0.36 states per eV and atom at the Fermi level.", "The resistivity times λ is 10.7 × 10⁻¹⁶ Ω m² in the ab plane and 56.4 along c, with a harmonic mean of 14.7."]}, "run_times": {"this_property": ["r²SCAN single point with band energies (8 atoms, 392 k-points, bands at 66 k-points): 24 s on 4 vCPUs (Intel Xeon).", "r²SCAN single point with band energies, 4 runs (8 atoms, 392 k-points): from 11 s (bands at 320 k-points) to 17 s (bands at 169 k-points) on 16 vCPUs, summing to 53 s.", "BoltzTraP2, band interpolation and Boltzmann transport, 3 runs (8 atoms, 6 bands): from 6 s (66 irreducible k-points) to 9 s (438 irreducible k-points) on 4 vCPUs (AMD EPYC), summing to 21 s.", "Together these used 17 vCPU-minutes."]}}